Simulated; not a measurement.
{"formula": "BeTe", "space_group": "R-3m", "property": "phonon spectrum", "method": {"name": "harmonic phonons by finite displacements in r²SCAN+rVV10", "program": "The DFT code for the forces and phonopy 4.13 for the interpolation, with our own scripts for the force constants and sums", "known_error": "In our tests of r²SCAN on insulators without moments, the highest optical frequency at Γ, without any longitudinal shift, was typically 1.3% from the measured one (91 crystals) and the entropy at 298 K 1.2% (62), with nine in ten within about 6 and 4%, but one soft polar mode was 30% too low."}, "notes": ["The force constants are from frozen waves at 8 distinct wavevectors, on a superlattice that is at least 15 Å across.", "The LO–TO splitting is from Born charges and ε∞ found by perturbation theory with r²SCAN.", "The optical frequencies at Γ are without the shift of the longitudinal modes.", "The sums over the modes are given whether or not the crystal survives to each temperature, and leave out anharmonicity and thermal expansion.", "An instability between the calculated wavevectors could be missed, as could a weak one to a uniform strain.", "The Debye temperature is that of a Debye spectrum with the same mean frequency, and can lie far from the usual one, which rests on the sound waves.", "The dispersion's lines are in the reciprocal axes of the conventional cell, and run from Γ up to the wave that doubles the primitive cell. A point with * is interpolated, which is least sure for the lowest branches, and can make a real mode imaginary. At ζ = 0 the longitudinal modes have their shift for that direction.", "Wavevectors q are in the reciprocal axes of the conventional cell.", "The values leave out spin–orbit coupling.", "The remaining notes are on the crystal's structure and ground state.", "The gap in r²SCAN+rVV10 is typically 20 to 30% too narrow, by our tests.", "With spin–orbit coupling a gap in r²SCAN+rVV10 is usually too narrow, so it needn't be nearer the real one than the gap without."], "values": {"has_imaginary_modes": false, "highest_frequency_cm-1": 515, "optical_frequencies_at_gamma_cm-1": [44, 44, 147, 350, 420, 420, 441, 441, 471], "highest_longitudinal_frequency_at_gamma_cm-1": 488, "frequencies_at_zone_boundary_cm-1": {"q = (0, 0, 3/2)": [18, 18, 38, 42, 42, 144, 350, 420, 420, 440, 440, 488], "q = (0, 1/2, 1)": [67, 70, 90, 97, 145, 147, 351, 363, 388, 417, 492, 515], "q = (1/2, 0, 1/2)": [73, 74, 88, 99, 143, 145, 350, 359, 388, 415, 478, 507]}, "dispersion_cm-1": {"(ζ, 0, 0)": {"ζ = 0": [0, 0, 0, 44, 44, 147, 350, 420, 441, 441, 469, 471], "ζ = 3/8*": [58, 69, 86, 105, 136, 142, 344, 365, 389, 419, 483, 500], "ζ = 3/4": [44, 60, 74, 93, 113, 139, 344, 385, 400, 423, 463, 494], "ζ = 9/8*": [32, 35, 56, 56, 74, 143, 348, 414, 429, 433, 446, 480], "ζ = 3/2": [67, 70, 90, 97, 145, 147, 351, 363, 388, 417, 492, 515]}, "(ζ, ζ, 0)": {"ζ = 0": [0, 0, 0, 44, 44, 147, 350, 420, 441, 441, 469, 471], "ζ = 1/6*": [41, 77, 89, 99, 115, 139, 343, 370, 412, 426, 473, 474], "ζ = 1/4": [63, 93, 105, 120, 131, 140, 350, 356, 398, 424, 465, 466], "ζ = 1/3*": [78, 81, 118, 135, 135, 137, 350, 356, 387, 424, 458, 461], "ζ = 1/2": [67, 70, 90, 97, 145, 147, 351, 363, 388, 417, 492, 515]}, "(0, 0, ζ)": {"ζ = 0": [0, 0, 0, 44, 44, 147, 350, 420, 420, 441, 441, 488], "ζ = 3/8*": [7, 7, 14, 44, 44, 147, 350, 420, 420, 441, 441, 488], "ζ = 3/4*": [12, 12, 26, 43, 43, 146, 350, 420, 420, 441, 441, 488], "ζ = 9/8*": [16, 16, 35, 42, 42, 144, 350, 420, 420, 441, 441, 488], "ζ = 3/2": [18, 18, 38, 42, 42, 144, 350, 420, 420, 440, 440, 488]}}, "density_of_states": {"bin_width_cm-1": 40, "percent_of_modes": [3, 15, 18, 15, 0, 0, 0, 0, 12, 9, 13, 9, 7]}, "mean_frequency_cm-1": 256, "mean_frequency_by_element_cm-1": {"Be": 404, "Te": 109}, "debye_temperature_of_the_mean_frequency_K": 491, "widest_gap_cm-1": 193, "branch_groups": [{"branches": 6, "range_cm-1": [0, 147], "kinetic_energy_percent": {"Te": 96}}, {"branches": 6, "range_cm-1": [340, 515], "kinetic_energy_percent": {"Be": 96}}], "zero_point_energy_meV_per_atom": 47.6, "vibrational_free_energy_meV_per_atom": {"50 K": 47, "100 K": 43, "200 K": 26, "298 K": 1, "600 K": -118, "1000 K": -332}, "vibrational_entropy_J_per_K_mol_atoms": {"50 K": 4.3, "100 K": 10.8, "200 K": 21.1, "298 K": 29.0, "600 K": 44.9, "1000 K": 57.3}, "isochoric_heat_capacity_J_per_K_mol_atoms": {"50 K": 7.0, "100 K": 11.8, "200 K": 18.2, "298 K": 21.2, "600 K": 23.9, "1000 K": 24.5}, "isochoric_specific_heat_at_298_K_J_per_g_K": 0.311, "mean_on_site_force_constant_N_per_m": {"Be": 90, "Te": 126}, "rms_displacement_along_one_axis_at_298_K_Å": {"Be": 0.128, "Te": 0.113}, "rms_displacement_along_one_axis_at_0_K_Å": {"Be": 0.074, "Te": 0.04}, "rms_displacement_by_axis_at_298_K_Å": {"Be": {"c": 0.156, "perpendicular to c": 0.111}, "Te": {"c": 0.138, "perpendicular to c": 0.098}}}, "measured": ["Measured on BeTe (F-43m): highest zone-centre phonon 461 cm⁻¹ (film, Raman scattering)."], "structure": {"cell": {"a": 3.953, "c": 20.874}, "sites": [["Be", "6c", 0, 0, 0.1279], ["Te", "6c", 0, 0, 0.2485]], "relaxed_in": "r²SCAN+rVV10", "starting_structure": "a calculated one from the Alexandria database"}, "ground_state": {"method": "r²SCAN+rVV10", "program": "dft", "energy_above_hull_meV_per_atom": 109, "magnetic_order": "none"}, "notes_on_the_results": {"notes": ["The zone's boundary is listed only where a wave doubles the cell. The softest mode there has 93% of its kinetic energy on Te, and moves the atoms mostly perpendicular to c.", "The remaining notes are on the crystal's structure and ground state.", "The crystal lies 109 meV per atom above another structure of this formula, one from the Materials Project in space group F-43m."]}, "run_times": {"this_property": ["r²SCAN+rVV10 single point, 15 runs: from 7 s (4 atoms, 256 k-points) to 39 s (8 atoms, 128 k-points) on 4 vCPUs (Intel Xeon), summing to 6.6 min.", "r²SCAN+rVV10 single point, 14 runs (16 atoms, 64 k-points): 12 to 31 s each on 16 vCPUs (Intel Xeon), summing to 4.7 min.", "r²SCAN DFPT permittivity and Born charges with their ground state (4 atoms, 108 k-points, 256-point k-mesh for the density and further k-points of its own for the field's response): 55 s on 4 vCPUs (Intel Xeon).", "phonopy, phonon spectrum and thermal properties from given force constants (4 atoms): 2 s on 4 vCPUs (AMD EPYC).", "phonopy, phonon density of states from given force constants (4 atoms): 2 s on 4 vCPUs (AMD EPYC).", "phonopy, phonon dispersion from given force constants (4 atoms): 2 s on 4 vCPUs (AMD EPYC).", "Together these used 1.8 vCPU-hours."]}}